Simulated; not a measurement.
{"formula": "SrSnTeO6", "space_group": "P312", "property": "point defect", "of": {"defect": "Te on Sn's site"}, "method": {"name": "r²SCAN supercell at one k-point, searched from several starting structures in PBEsol, relaxed in VASP, given its energies by single points in our DFT code, corrected for its size, and set against HSE06's band edges", "program": "VASP 6.6.1 for the supercells' structures, with our DFT code for their energies, our DFT code for the band edges and the permittivity, and pydefect 0.10.1 for the correction", "known_error": "This sort of defect wasn't checked systematically, but donors' levels deeper than 0.1 eV were 0.4 eV from measured ones on average, and anion vacancies' 0.6 eV; formation energies were 0.5 eV off for Schottky and Frenkel pairs, nearly all in halides, and a like calculation of neutral oxygen vacancies was 0.8 eV off. All those tests but the oxygen vacancies' had VASP's energies for the supercells, and not our DFT code's. The cells weren't relaxed again in our DFT code, which would usually change the energies only slightly. A capture's relaxation and emission peak are more sensitive to that."}, "notes": ["Charges from +2 to 0 were calculated, in a supercell of 72 atoms whose images lie 10.6 Å apart. There, at one mean-value k-point, away from Γ, VASP relaxed eleven defect structures with PBEsol, and then, with r²SCAN, the best at each charge that the defect held. A relaxation stops, often at its first step in the second functional, once it is predicted to gain under 4 meV more in the first or 8 meV in the second, and that gain is counted. One that runs out of steps may have up to 50 meV left. The size correction (after Kumagai and Oba) uses a static permittivity of 7.1 to 9.5 by axis.", "The remaining notes are on the crystal's structure and ground state.", "The gap in r²SCAN is typically 20 to 30% too narrow, by our tests."], "caution": "Some of these results are doubtful; see the notes after them.", "structure": {"cell": {"a": 5.319, "c": 5.368}, "sites": [["Sr", "1a", 0, 0, 0], ["Sn", "1d", "1/3", "2/3", 0.5], ["Te", "1f", "2/3", "1/3", 0.5], ["O", "6l", 0.3847, 0.0186, 0.705]], "relaxed_in": "r²SCAN", "starting_structure": "a calculated one, made by putting other elements into a structure from the Materials Project or the Crystallography Open Database and relaxing it with the learned potential PET-OMat"}, "values": {"host_band_gap_eV": 4.59, "stable_charges": [2, 0], "further_charges_may_be_stable": true, "transition_levels": [{"charges": "+2/0", "above_valence_band_eV": 2.72, "below_conduction_band_eV": 1.87}], "formation_energy_with_fermi_level_at_valence_band_top_eV": {"+2": -4.46, "+1": -1.68, "0": 0.97}, "formation_energy_with_fermi_level_in_mid_gap_eV": 0.13, "growth_for_these_energies": {"favours_the_defect": "most", "chemical_potentials_from_elements_at_0_K_eV": {"Te": -1.11, "Sn": -3.65}, "in_equilibrium_with": ["solid SrTeO₄ from the Materials Project", "solid SrTe₃O₈ from the Materials Project"]}, "opposite_growth": {"chemical_potentials_from_elements_at_0_K_eV": {"Te": -1.92, "Sn": -3.41}, "in_equilibrium_with": ["O₂ gas at 1000 K and 1 bar", "solid SnO₂ from the Materials Project", "solid SrSnO₃ from the Materials Project"], "adds_to_formation_energy_eV": 1.05}, "capture_of_a_carrier": {"charge_before": 0, "captures": "hole", "zero_phonon_line_eV": 2.65, "relaxation_energy_eV": 1.25, "mean_phonon_energy_meV": 56, "huang_rhys_factor": null, "classical_barrier_to_nonradiative_capture_eV": 0.39, "emission_peak_if_radiative_eV": 1.4, "emission_width_at_300_K_eV": 0.7}}, "ground_state": {"method": "r²SCAN", "program": "our DFT code", "energy_above_hull_meV_per_atom": 0, "magnetic_order": "none"}, "notes_on_the_results": {"notes": ["Aligned by the mean electrostatic potential, HSE06's valence-band top lies 0.84 eV below r²SCAN's, and its conduction-band bottom 0.29 eV above r²SCAN's, whose gap is 3.46 eV with the supercell's settings. These values leave out spin–orbit coupling, which hardly changes the ground state's gap. Unless it is said below, a deep level stays put while those edges move, so its depth changes by that edge's shift.", "The formation energies and levels are from single points in our DFT code with r²SCAN, at the same k-point, on the structures that VASP relaxed: the perfect cell's and the defect's at charges of +2, +1 and 0. The elements' energies are our DFT code's too, as the chemical potentials are. The structures, the spins, the orbitals that decide which states count and the relaxation that follows a capture are VASP's. So are r²SCAN's own gap and band edges above, and the energy by which the perfect crystal traps a carrier, which therefore compares only roughly with the energies here.", "The level (+2/0) takes more than one electron at once, but there the charge +1 lies 0.07 eV higher, so near that a negative U isn't shown.", "At a charge of +2, it has 6 O at 1.94 Å, where Sn had 6 O at 2.07 Å. At a charge of 0, it has 6 O at 2.06 to 2.26 Å, where Sn had 6 O at 2.07 Å.", "At a charge of 0 the defect can capture a hole from the valence-band top, which frees 2.65 eV. The atoms then move, by 6.6 amu^½ Å in mass-weighted distance, and give 1.25 eV to phonons, so the emission peaks at 1.40 eV. Of that relaxation, 0.40 eV is the correction for the cell's size, mostly for the ions' polarisation beyond it. The motion and its forces are only those within the cell. By the forces that set off that motion, the phonons' mean energy is 56 meV, and so the Huang–Rhys factor is 22. That makes the band 0.62 eV wide at half its height in the cold, and 0.70 eV at 300 K. The two states' parabolas cross 0.39 eV up, which is the classical barrier to capture without light. Any error in HSE06's gap passes into these energies. This capture is at the level (+1/0), 2.65 eV above the valence-band top and 1.94 eV below the conduction-band bottom. That isn't among the levels above, since the state at a charge of +1 misses being stable by 0.07 eV where it comes nearest. In that state, with one unpaired electron and 90% of the atoms' spin on one Te and six O, it has 6 O at 2.05 Å, where Sn had 6 O at 2.07 Å. Stiff modes rule the phonons' mean energy, and far softer ones the atoms' motion, so that Huang–Rhys factor can't be trusted. The hole is taken from its band's edge, though by this method it first traps itself in this crystal, by 0.77 eV, which would lower the zero-phonon line by as much. In our tests in GaN, this method's emission peaks were 0.15 to 0.9 eV too low.", "No run was made at a negative charge, since the search stops where PBEsol shows no level of the defect's own for more electrons, so such a state isn't ruled out.", "O₂ is taken as no richer than at 1000 K and 1 bar, and all else is at 0 K. With the Fermi level less than 2.23 eV above the valence-band top its energy is below zero, so it would form until it had pushed the Fermi level back.", "Only the nearest neighbours are listed, so longer bonds may be left out. HSE06 often makes so wide a gap too narrow, by a few tenths of an eV or, in the widest, by over 2 eV, so levels may lie further from one edge or both than is given, and one just inside the true gap may be missed. The edges' error also passes into the formation energies of charged states, and of those with a shallow or localised carrier."]}, "run_times": {"this_property": ["Our DFT code, r²SCAN single point, 5 runs: from 8 s (9 atoms, 81 k-points) to 62 s (72 atoms, 1 k-point, spin-polarised, charged cell) on 4 vCPUs, summing to 3.3 min.", "Our DFT code, HSE06 single point with band energies (9 atoms, 4×4×4 k-mesh, bands at 1 k-point): 14 s on 16 vCPUs (Intel Xeon).", "Our DFT code, r²SCAN single point with band energies (9 atoms, 6×6×6 k-mesh, bands at 4 k-points): 16 s on 4 vCPUs (Intel Xeon Platinum 8259CL).", "Our DFT code, r²SCAN DFPT Γ-point phonons, permittivity and Born charges with their ground state (9 atoms, 81 k-points, further k-points of its own for the field's response): 53 s on 4 vCPUs (Intel Xeon 6975P-C).", "pydefect, finite-size charge corrections, 10 runs: 2 to 3 s each on 4 vCPUs, summing to 24 s.", "Its runs, timed or not, include those on the perfect crystal, and any on an element, but not those behind its hull of competing phases."]}}